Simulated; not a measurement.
{"formula": "SrAu4Sn6", "space_group": "I-42m", "property": "relaxed structure and formation energy", "method": {"name": "r²SCAN", "program": "dft", "known_error": "On alloys and other crystals with few anions or none in our tests, it missed measured formation enthalpies by 0.05 eV per atom and volumes by 1.5% on average. Its competing phases and elements may have used any of our builds. Put on one zero, their energies agreed within 0.13 meV per atom in nine of ten, but about one magnetic run in fifty ended in another state."}, "notes": ["A learned potential took the relaxation's first steps, and DFT finished it. No distortion of lower symmetry was looked for, except any that an order of spins or orbitals brings, so the crystal may be unstable against one.", "The values with spin–orbit coupling rest on a further run, with no atom moved. All the others leave it out.", "The hull is built from a list of measured and predicted phases of these elements, in the same method. Most of those were relaxed by a learned potential and then loosely by DFT, which in a few left the potential's cell as it was.", "In our tests the cohesive energies of 22 transition metals missed by 0.4 eV per atom on average, and a compound carries its elements' errors in proportion.", "The states at the Fermi level are averaged over about 0.1 eV.", "A label such as Sn1 counts that element's sites, in the structure's order.", "The formation energy is relative to fcc Sr (ferromagnetic in r²SCAN, unlike the real metal; the moments lower that metal by about 8 meV per Sr atom), fcc Au and grey Sn.", "Our list of phases has no other structure of this formula, so none was compared.", "r²SCAN puts grey tin, the reference for Sn, about 0.1 eV per atom too far below white tin, the metal (against the real difference in Mehl et al., arXiv:2010.07168). So a metal's formation energy can be about 0.1 eV too high for each Sn atom, as our fit to measured intermetallics also finds, with a wide scatter. That changes its energy above the hull only where elemental Sn is a competing phase."], "values": {"formation_energy_eV_per_atom": -0.242, "energy_above_hull_meV_per_atom": 76, "cohesive_energy_eV_per_atom": 3.43, "band_gap_eV": 0.0, "states_at_fermi_level_per_eV_per_atom": 0.28, "unenhanced_sommerfeld_coefficient_mJ_per_K2_per_mol_of_atoms": 0.66, "density_g_per_cm3": 9.21, "volume_Å3_per_atom": 26.03, "magnetic_order": "none", "formation_energy_with_spin_orbit_eV_per_atom": -0.251, "band_gap_with_spin_orbit_eV": 0.0, "states_at_fermi_level_with_spin_orbit_per_eV_per_atom": 0.29, "dimensions_of_bonding": 3, "is_polar": false, "nearest_neighbours_Å": {"Au–Sn": 2.69, "Sr–Au": 3.17}, "neighbours": {"Sr": "4 Au at 3.17 Å and 8 Sn (4 at 3.65 and 4 at 3.80 Å) [4 more Sn at 4.17 Å]", "Au": "6 Sn at 2.69 to 2.91 Å and 1 Sr at 3.17 Å", "Sn1": "4 Au at 2.90 Å, 4 Sn at 3.35 Å and 2 Sr at 3.80 Å", "Sn2": "4 Au (1 at 2.69, 1 at 2.81 and 2 at 2.91 Å), 3 Sn (1 at 3.09 and 2 at 3.35 Å) and 1 Sr at 3.65 Å [1 more Sr at 4.17 Å]"}, "shortest_distances_of_other_pairs_Å": {"Au–Au": 3.96}, "lowest_mixture_of_other_formulas": [{"formula": "Au2Sn3", "space_group": "Pnma", "share_of_atoms": 0.455, "formation_energy_eV_per_atom": -0.115, "structure_is_from": "our own calculations"}, {"formula": "SrAu2Sn2", "space_group": "P4/nmm", "share_of_atoms": 0.455, "formation_energy_eV_per_atom": -0.585, "structure_is_from": "the Materials Project"}, {"formula": "Sn", "share_of_atoms": 0.091}], "energy_above_that_mixture_meV_per_atom": 76}, "structure": {"cell": {"a": 7.604, "c": 9.903}, "sites": [["Sr", "2a", 0, 0, 0], ["Au", "8i", 0.2218, 0.2218, 0.3954], ["Sn", "4c", 0, 0.5, 0], ["Sn", "8i", 0.1438, 0.1438, 0.6659]], "relaxed_in": "r²SCAN", "before_relaxation": {"source": "a calculated one from the Alexandria database", "space_group": "I-42m", "cell": {"a": 7.686, "c": 10.018}, "sites": [["Sr", "2a", 0, 0, 0], ["Au", "8i", 0.2226, 0.2226, 0.3957], ["Sn", "4c", 0, 0.5, 0], ["Sn", "8i", 0.1439, 0.1439, 0.6664]]}}, "notes_on_the_results": {"notes": ["No lower state came from starting with parallel spins."]}, "run_times": {"relaxation_and_ground_state": ["The learned potential PET-MAD, first guess at the structure, which DFT may not use (11 atoms): 14 s on 4 vCPUs (AMD EPYC).", "r²SCAN single point, 5 runs (11 atoms): from 11 s (5×5×5 k-mesh, light settings) to 28 s (7×7×7 k-mesh) on 4 vCPUs (Intel Xeon), summing to 96 s.", "r²SCAN relaxation, 2 runs (11 atoms): 9 s (5×5×5 k-mesh, 5 steps) and 13 s (7×7×7 k-mesh, 4 steps) on 16 vCPUs (AMD EPYC).", "r²SCAN single point with band energies (11 atoms, 192 k-points, bands at 94 k-points): 17 s on 16 vCPUs (AMD EPYC).", "r²SCAN single point with density of states (11 atoms, 75 k-points, 600-point k-mesh for the density of states): 24 s on 4 vCPUs (Intel Xeon).", "r²SCAN+SOC single point with density of states (11 atoms, 75 k-points, 600-point k-mesh for the density of states): 26 s on 16 vCPUs (AMD EPYC).", "Together these used 26 vCPU-minutes."]}}